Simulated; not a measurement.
{"formula": "C17H21N", "space_group": "P-1", "property": "Bader charges", "method": {"name": "r²SCAN+rVV10, with Bader's analysis of the density", "program": "our DFT code", "known_error": "In our tests on over 100 crystals, our DFT code's and VASP's mean charges of an element differed by 0.01 e in the median, and by about 0.3 e at most, in perchlorates, where our DFT code's match a calculation with all the electrons."}, "notes": ["Sites are numbered by element in the order of the structure's list, and are given only where an element's atoms differ by 0.05 e or more.", "A Bader charge is not an oxidation state: in a salt it's usually smaller, and in an alloy it also counts how the atoms share the space.", "Our own script averages the atoms' charges, and gives any maximum of the density on a bond between two like atoms of a non-metal or metalloid to those atoms.", "The remaining notes are on the crystal's structure and ground state.", "In a crystal of molecules, the gap in r²SCAN+rVV10 was typically 35 to 45% narrower than by G₀W₀ in our tests."], "structure": {"cell": {"a": 5.964, "b": 8.592, "c": 13.878, "alpha": 74.02, "beta": 78.48, "gamma": 69.99}, "sites": [["C", "2i", 0.0059, 0.2601, 0.1549], ["C", "2i", 0.0299, 0.2011, 0.8653], ["C", "2i", 0.0281, 0.0875, 0.1776], ["C", "2i", 0.0769, 0.2101, 0.4372], ["C", "2i", 0.0861, 0.7483, 0.2989], ["C", "2i", 0.1307, 0.1528, 0.7622], ["C", "2i", 0.137, 0.2191, 0.5372], ["C", "2i", 0.1736, 0.9662, 0.7781], ["C", "2i", 0.2006, 0.7277, 0.5533], ["C", "2i", 0.2161, 0.6231, 0.8247], ["C", "2i", 0.2254, 0.8064, 0.1191], ["C", "2i", 0.2492, 0.9536, 0.1541], ["C", "2i", 0.2783, 0.6974, 0.4465], ["C", "2i", 0.2956, 0.7752, 0.2221], ["C", "2i", 0.3938, 0.8494, 0.757], ["C", "2i", 0.395, 0.7428, 0.0331], ["C", "2i", 0.4158, 0.6769, 0.781], ["H", "2i", 0.0234, 0.3317, 0.8611], ["H", "2i", 0.099, 0.6111, 0.3169], ["H", "2i", 0.1357, 0.1169, 0.9262], ["H", "2i", 0.1611, 0.3032, 0.1209], ["H", "2i", 0.1567, 0.2886, 0.3732], ["H", "2i", 0.1438, 0.08, 0.4265], ["H", "2i", 0.1609, 0.3441, 0.5309], ["H", "2i", 0.2341, 0.4888, 0.8439], ["H", "2i", 0.2686, 0.8235, 0.5646], ["H", "2i", 0.2694, 0.6118, 0.6096], ["H", "2i", 0.292, 0.1883, 0.7272], ["H", "2i", 0.3005, 0.1204, 0.5621], ["H", "2i", 0.3169, 0.5614, 0.4477], ["H", "2i", 0.3282, 0.8133, 0.9608], ["H", "2i", 0.4075, 0.9926, 0.1201], ["H", "2i", 0.4392, 0.7331, 0.4098], ["H", "2i", 0.4173, 0.6087, 0.0397], ["H", "2i", 0.4121, 0.4156, 0.2342], ["H", "2i", 0.4278, 0.2448, 0.9685], ["H", "2i", 0.4776, 0.7045, 0.2387], ["H", "2i", 0.4514, 0.1068, 0.2766], ["N", "2i", 0.0724, 0.8005, 0.391]], "relaxed_in": "r²SCAN+rVV10", "starting_structure": "a measured one from the Crystallography Open Database"}, "values": {"mean_charges_e": {"C": 0.05, "H": 0.01, "N": -1.07}, "charges_of_unlike_sites_e": {"C1": -0.04, "C2": 0.01, "C3": -0.01, "C4": 0.01, "C5": 0.4, "C6": 0.03, "C7": 0.34, "C8": -0.03, "C9": 0.01, "C10": -0.04, "C11": -0.01, "C12": -0.06, "C13": 0.33, "C14": -0.07, "C15": -0.05, "C16": 0.0, "C17": -0.04, "H1": 0.0, "H2": -0.02, "H3": 0.01, "H4": 0.04, "H5": 0.0, "H6": 0.03, "H7": -0.03, "H8": 0.03, "H9": 0.02, "H10": 0.0, "H11": 0.01, "H12": 0.01, "H13": -0.02, "H14": 0.03, "H15": 0.04, "H16": 0.0, "H17": 0.02, "H18": 0.03, "H19": 0.0, "H20": 0.04, "H21": 0.05}, "mean_basin_volumes_Å3": {"C": 9.2, "H": 7.0, "N": 11.2}}, "ground_state": {"method": "r²SCAN+rVV10", "program": "our DFT code", "energy_above_hull_meV_per_atom": 132, "magnetic_order": "none"}, "run_times": {"this_property": ["Our DFT code, r²SCAN+rVV10 single point with Bader charges (78 atoms, 72 k-points): 41 s on 16 vCPUs (AMD EPYC)."]}}